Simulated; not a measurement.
{"formula": "BaZrSi3O9", "space_group": "P-6c2", "property": "dielectric response", "method": {"name": "r²SCAN perturbation theory, at 0 K", "program": "dft", "known_error": "In our tests against measurements, in r²SCAN, electronic permittivities under 5, in transition metals' compounds, were typically 10% off (4 crystals), and static ones under 20 were 4% off (85, mostly measured at room temperature)."}, "notes": ["The indices and the reflectance, at normal incidence, hold well below the gap and above the vibrations, and the polarisability is by Clausius and Mossotti's relation. A single permittivity is a mean over directions, and the single index and the reflectance follow from the mean electronic permittivity. The principal indices are listed lowest first, and the birefringence is their spread.", "Tensors have x along a and y in the plane of a and b, and a Born tensor is that of the atom at its site's listed position, with a row for each direction of the field. An element's sites are numbered in the structure's order.", "The listed frequencies are harmonic, at Γ and transverse, with each degenerate set given once. Stability away from Γ wasn't calculated.", "The static permittivity is for a cell that keeps its shape, so it leaves out any part from a piezoelectric strain.", "The remaining notes are on the crystal's structure and ground state.", "The gap in r²SCAN is typically 20 to 30% too narrow, by our tests."], "structure": {"cell": {"a": 6.785, "c": 10.059}, "sites": [["Ba", "2a", 0, 0, 0], ["Zr", "2c", "1/3", "2/3", 0], ["Si", "6k", 0.4436, 0.054, 0.25], ["O", "6k", 0.4213, 0.2842, 0.25], ["O", "12l", 0.0857, 0.4061, 0.117]], "relaxed_in": "r²SCAN", "starting_structure": "a calculated one from the Materials Project"}, "values": {"static_permittivity": 8.89, "electronic_permittivity": 2.86, "ionic_permittivity": 6.03, "refractive_index": 1.69, "principal_refractive_indices": [1.687, 1.687, 1.696], "birefringence": 0.009, "reflectance_below_the_gap": 0.066, "electronic_polarisability_Å3_per_formula_unit": 18.3, "static_permittivity_tensor": [[8.8, 0, 0], [0, 8.8, 0], [0, 0, 9.07]], "electronic_permittivity_tensor": [[2.85, 0, 0], [0, 2.85, 0], [0, 0, 2.88]], "born_charges_e": [{"site": "Ba", "mean": 2.71, "tensor": [[2.96, 0, 0], [0, 2.96, 0], [0, 0, 2.21]]}, {"site": "Zr", "mean": 5.01, "tensor": [[4.82, 0, 0], [0, 4.82, 0], [0, 0, 5.38]]}, {"site": "Si", "mean": 3.41, "tensor": [[2.86, -0.02, 0], [0.4, 3.83, 0], [0, 0, 3.53]]}, {"site": "O1", "mean": -1.83, "tensor": [[-1.44, 0.48, 0], [0.3, -2.85, 0], [0, 0, -1.19]]}, {"site": "O2", "mean": -2.08, "tensor": [[-1.7, -0.36, 0.76], [-0.42, -2.1, 0.46], [0.84, 0.57, -2.44]]}], "infrared_active_frequencies_cm-1": [64, 110, 153, 155, 234, 259, 287, 314, 347, 369, 384, 441, 456, 544, 750, 751, 923, 932, 934, 1028, 1031], "permittivity_that_each_adds": [0.7, 1.73, 0.0, 0.11, 0.37, 0.91, 0.01, 0.2, 0.11, 0.55, 0.0, 0.42, 0.01, 0.0, 0.1, 0.13, 0.2, 0.34, 0.0, 0.03, 0.11], "other_optical_frequencies_cm-1": [63, 74, 129, 136, 173, 174, 178, 195, 215, 245, 255, 276, 311, 335, 359, 376, 420, 480, 501, 511, 522, 568, 571, 584, 634, 637, 949, 957, 976, 978, 1006, 1042, 1120], "highest_polar_longitudinal_frequency_cm-1": 1100}, "measured": ["Measured: refractive index 1.6751 (bazirite, at 589 nm, in the basal plane).", "Measured: refractive index 1.685 (bazirite, at 589 nm, along c).", "Measured: refractive index 1.6813 (bazirite, at 589 nm, in the basal plane).", "Measured: static permittivity 7.68 (polycrystal, microwave resonance)."], "ground_state": {"method": "r²SCAN", "program": "dft", "energy_above_hull_meV_per_atom": 0, "magnetic_order": "none"}, "notes_on_the_results": {"notes": ["Of the 6.03 that the ions add to the mean permittivity, 1.73 comes from the vibration at 110 cm⁻¹ (kinetic energy 69% Ba and 17% O), 0.91 from that at 259 cm⁻¹ (55% Zr and 42% O) and 0.70 from that at 64 cm⁻¹ (69% Ba, 13% O and 13% Zr). The polar vibrations' mean frequency, weighted by what each adds and taken over inverse squares, is 132 cm⁻¹.", "The lowest optical vibration's kinetic energy is 88% Ba, and the highest one's 62% O and 38% Si."]}, "run_times": {"this_property": ["r²SCAN DFPT Γ-point phonons, permittivity and Born charges with their ground state (28 atoms, 48 k-points, further k-points of its own for the field's response): 77 s on 16 vCPUs (AMD EPYC)."]}}